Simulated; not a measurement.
{"formula": "MgNi3B", "space_group": "Pm-3m", "property": "orbital make-up of the electronic states", "method": {"name": "r²SCAN, with Löwdin's projections of the states", "program": "our DFT code", "known_error": "In our tests on 61 crystals, our DFT code and VASP agreed within 0.05 eV on a centre and 1 point on a share nine times in ten, but another choice of orbitals often changes a share by 10 to 60% of itself, and typically moves a centre by 0.1 eV, or by 0.3 for an early metal's d and 0.7 for a metal's p."}, "notes": ["Our DFT code projects the states on free atoms' orbitals, made orthogonal by Löwdin's method, and our own script averages over energy, so counts and shares are approximate.", "A shell's centre is the mean energy of the middle 80% of its filled states, over all its element's atoms, and its marks are the means around their 10% and 90% points. Its count includes its share of the bonds, so a formally empty shell has one too.", "Energies are from the Fermi level, and states are counted down to −12 eV, or −17 for B 2p. A shell may have gaps between its marks, so its centre is a mean and needn't be a level. Weight in a distant band can pull a mark far out, and the centre too.", "Densities of states are of both spins, and are converged to about 5%, except beside narrow peaks and in dips. Those at the Fermi level are averaged over about 0.1 eV, so beside a steep edge they take in its tail.", "The rest of the states lies in shells that aren't named, such as most elements' outer s, or in no orbital, as between the atoms. Most metals' empty p shells aren't projected on, so their neighbours' counts and shares take in part of that weight."], "caution": "The crystal's structure or ground state is in some doubt; see the notes after the results.", "values": {"filled_shells": {"Ni 3d": {"electrons_per_atom": 8.9, "centre_eV": -2.24, "lower_mark_eV": -4.2, "upper_mark_eV": -1.0}, "B 2p": {"electrons_per_atom": 3.0, "centre_eV": -4.79, "lower_mark_eV": -6.4, "upper_mark_eV": -1.9}}, "states_at_the_fermi_level_per_eV_per_atom": 0.63, "mean_states_per_eV_per_atom_in_ranges_from_the_fermi_level": {"−1.5 to 0 eV": 1.06, "−0.3 to 0 eV": 0.54, "0 to 0.3 eV": 0.65, "0 to 1.5 eV": 0.38}, "shares_at_the_fermi_level_percent": {"Ni 3d": 68, "B 2p": 13, "the rest": 18}, "states_at_the_fermi_level_per_eV_per_atom_of_its_element": {"Ni 3d": 0.72, "B 2p": 0.42}}, "structure": {"cell": {"a": 3.826}, "sites": [["Mg", "1a", 0, 0, 0], ["Ni", "3c", 0, 0.5, 0.5], ["B", "1b", 0.5, 0.5, 0.5]], "relaxed_in": "r²SCAN", "starting_structure": "a calculated one from the Materials Project"}, "ground_state": {"method": "r²SCAN", "program": "our DFT code", "energy_above_hull_meV_per_atom": 74, "magnetic_order": "ferromagnetic", "kind_of_order_is_decided_in_this_method": false}, "notes_on_the_results": {"notes": ["Within 1.5 eV of the Fermi level the density of states, per eV and atom and averaged over about 0.1 eV, is highest (2.56) at −1.30 eV. Within 1.5 eV of the Fermi level it is lowest (0.13) at −0.45 eV.", "The remaining notes are on the crystal's structure and ground state.", "The magnetic order is undecided, since the lowest states are too close to rank with confidence. DFT often gives a metal weak moments that the real one lacks, so this one's may not be real."]}, "run_times": {"this_property": ["Our DFT code, r²SCAN single point with density of states (5 atoms, 9×9×9 k-mesh, 17×17×17 k-mesh for the density of states, spin-polarised): 31 s on 4 vCPUs (AMD EPYC)."]}}